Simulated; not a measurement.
{"formula": "CaTiSb(PO4)3", "space_group": "R3c", "property": "Mössbauer parameters", "of": {"nucleus": "121Sb"}, "method": {"name": "r²SCAN", "program": "dft", "known_error": "In our tests its isomer shifts missed 16 measured ones by 0.5 mm/s on average, and its quadrupole couplings missed 83 measured ones of various elements, three of them Sb's, by 10% in the median."}, "notes": ["The parameters are for atoms at rest. Velocities are for the γ ray of 37.13 keV. The coupling is eQVzz, for the ground level's tabulated quadrupole moment Q of −543 mb (Stone, IAEA, INDC(NDS)-0833, 2021).", "The isomer shift is against InSb, from the density at the nucleus by a straight line that is fitted to the measured shifts of 16 sites. In our tests that line put InSb itself at +0.47 mm/s, and not at zero. How well it ranks similar crystals hasn't been tested.", "Spin–orbit coupling is left out, which can move the gradients at and beside Sb. In our tests it moved some heavy elements' by next to nothing, and Bi's in Bi₂Se₃ by over half.", "The remaining notes are on the crystal's structure and ground state.", "The gap in r²SCAN is typically 20 to 30% too narrow, by our tests."], "caution": "The crystal's structure or ground state is in some doubt; see the notes after the results.", "structure": {"cell": {"a": 8.822, "c": 21.827}, "sites": [["Ca", "6a", 0, 0, -0.0032], ["Ti", "6a", 0, 0, 0.1477], ["Sb", "6a", 0, 0, 0.3552], ["P", "18b", 0.0366, 0.2895, 0.2546], ["O", "18b", 0.0608, 0.2578, 0.939], ["O", "18b", 0.031, 0.1954, 0.1933], ["O", "18b", 0.1046, 0.2113, 0.3035], ["O", "18b", 0.1837, 0.0316, 0.582]], "relaxed_in": "r²SCAN", "starting_structure": "a calculated one from the Materials Project"}, "values": {"sites": {"Sb": {"isomer_shift_mm_per_s": -5.78, "quadrupole_coupling_mm_per_s": 17.6, "Vzz_1e21_V_per_m2": -40.1, "asymmetry": 0, "Vzz_axis": "along c"}}}, "ground_state": {"method": "r²SCAN", "program": "dft", "energy_above_hull_meV_per_atom": 65, "magnetic_order": "none"}, "notes_on_the_results": {"notes": ["By Löwdin's projections, Sb's valence shell holds 1.68 s and 1.69 p electrons, of which the p orbital along the axis of Vzz holds 0.77 electrons, and the two across it 0.46 each on average. These counts move charge from anions to cations, so they compare only between sites with like neighbours, and to about 0.03 electron. In our tests such counts followed large changes of a gradient, but not always those of about 10%. In a few test crystals an s electron was worth about −19 mm/s of shift, and a p electron +1.", "The remaining notes are on the crystal's structure and ground state.", "The crystal's relaxation moved far from the starting structure."]}, "run_times": {"this_property": ["r²SCAN single point with electric field gradients (36 atoms, 108 k-points): 12 s on 16 vCPUs (AMD EPYC).", "r²SCAN single point (36 atoms, 108 k-points): 44 s on 16 vCPUs (Intel Xeon).", "Together these used 15 vCPU-minutes."]}}